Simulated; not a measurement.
{"formula": "Bi2Se3", "space_group": "R-3m", "property": "sound speeds, the Debye temperature, and rough estimates of the thermal conductivity", "method": {"name": "Christoffel's equation for sound, starting from the crystal as relaxed in optB88-vdW", "program": "VASP 6.6.1", "run_in": "optB88-vdW", "by_quantity": ["Debye temperature, longitudinal speed of sound, transverse speed of sound: optB88-vdW, from the elastic constants"], "in_general": "The elastic constants, from strained cells in the ground state's own method, give the speeds and the Debye temperature. Cahill's model gives the conductivity of a glass, and Slack's formula a rough one for the crystal, with no scattering calculated and the anharmonicity guessed from Poisson's ratio. In our test on 51 measured crystals, with r²SCAN's elastic constants, Slack's was typically off by a factor of 2.6, either way. The ground state's own program gives the stresses. Our own scripts fit the elastic constants to them, and apply the published formulas."}, "values": {"longitudinal_sound_speed_of_a_polycrystal_in_km/s": 2.87, "shear_sound_speed_of_a_polycrystal_in_km/s": 1.66, "Debye_mean_of_the_sound_speeds_in_km/s": 1.78, "highest_sound_speed_in_any_direction_in_km/s": 3.45, "lowest_sound_speed_in_any_direction_in_km/s": 1.34, "acoustic_impedance_of_a_polycrystal_in_MRayl": 21.1, "Debye_temperature_from_the_elastic_constants_in_K": 172, "least_lattice_thermal_conductivity_at_300_K_by_Cahill's_model_in_W/(m_K)": 0.35, "lattice_thermal_conductivity_at_300_K_by_Slack's_formula_in_W/(m_K)": 3.3}, "structure": {"cell": {"a": 4.195, "c": 29.15}, "sites": [["Bi", "6c", 0, 0, 0.4002], ["Se", "3a", 0, 0, 0], ["Se", "6c", 0, 0, 0.2124]], "relaxed_in": "optB88-vdW", "starting_structure": "a measured one from the Crystallography Open Database"}, "notes_on_the_results": {"notes": ["Sound, from the elastic constants by VASP's optB88-vdW: in a polycrystal 2.87 km/s lengthwise and 1.66 in shear, from a bulk modulus of 33.6 GPa, a shear modulus of 20.2 GPa and a density of 7.34 g/cm³. Its acoustic impedance is 21.1 MRayl.", "The three waves' speeds in km/s are 3.30, 2.21 and 1.34 along a; 2.23, 1.68 and 1.68 along c. Over all directions they range from 1.34 to 3.45.", "Debye temperature: 172 K, from a mean speed of 1.78 km/s, which is over the single crystal's directions and weights the slowest waves most.", "Cahill's model gives 0.35 W/(m K) at 300 K for the conductivity that its lattice would have as a glass, which is roughly the least that it could have.", "Slack's formula gives 3.3 W/(m K) at 300 K, for 5 atoms in the primitive cell and a Grüneisen parameter of 1.50, which is only guessed from Poisson's ratio, 0.25. No scattering of phonons was calculated."]}, "run_times": {"this_calculation": ["The learned potential PET-OMat, finite-difference Hessian to precondition DFT's relaxation, 5 runs (5 atoms): 9 to 11 s each on 4 vCPUs (Intel Xeon), summing to 47 s.", "VASP, optB88-vdW relaxation in a fixed cell for the elastic constants, 5 runs (5 atoms, 16×16×16 k-mesh): from 6.2 min (2 steps) to 43 min (3 steps) on 16 vCPUs, summing to 2.4 h.", "VASP, optB88-vdW single point for the elastic constants (5 atoms, 16×16×16 k-mesh): 3.4 min on 16 vCPUs (AMD EPYC).", "Together these used 39 vCPU-hours."]}}